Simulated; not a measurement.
{"formula": "Ca2SiSe4", "space_group": "Pnma", "property": "point defect", "of": {"defect": "interstitial Si"}, "method": {"name": "r²SCAN+rVV10 supercell at one k-point, searched from several starting structures in PBEsol, corrected for its size, and set against HSE06's band edges", "program": "VASP 6.6.1, with our DFT code for the band edges and the permittivity, and pydefect 0.10.1 for the correction"}, "notes": ["Charges from +4 to −2 were calculated, in a supercell of 56 atoms whose images lie 10.7 Å apart. There, at one mean-value k-point, away from Γ, VASP relaxed 26 defect structures with PBEsol, and then, with r²SCAN+rVV10, the best at each charge that the defect held. A relaxation stops, often at its first step in the second functional, once it is predicted to gain under 4 meV more in the first or 8 meV in the second, and that gain is counted. One that runs out of steps may have up to 50 meV left. The size correction (after Kumagai and Oba) uses a static permittivity of 7.8 to 8.6 by axis.", "The remaining notes are on the crystal's structure and ground state.", "The gap in r²SCAN+rVV10 is typically 20 to 30% too narrow, by our tests."], "caution": "Some of these results are doubtful; see the notes after them.", "values": {"host_band_gap_eV": 3.46, "stable_charges": [4, 2, 0, -1, -2], "transition_levels": [{"charges": "+4/+2", "above_valence_band_eV": 0.23, "below_conduction_band_eV": 3.23}, {"charges": "+2/0", "above_valence_band_eV": 1.37, "below_conduction_band_eV": 2.08}, {"charges": "0/-1", "above_valence_band_eV": 2.35, "below_conduction_band_eV": 1.11}, {"charges": "-1/-2", "above_valence_band_eV": 3.34, "below_conduction_band_eV": 0.12}], "formation_energy_with_fermi_level_at_valence_band_top_eV": {"+4": -0.65, "+3": -0.14, "+2": -0.19, "+1": 1.4, "0": 2.56, "-1": 4.9, "-2": 8.24}, "formation_energy_with_fermi_level_in_mid_gap_eV": 2.56, "growth_for_these_energies": {"favours_the_defect": "most", "chemical_potentials_from_elements_at_0_K_eV": {"Si": 0.0}, "in_equilibrium_with": ["the phases into which the crystal would decompose, in its place", "elemental Si"]}, "opposite_growth": {"chemical_potentials_from_elements_at_0_K_eV": {"Si": -1.51}, "in_equilibrium_with": ["the phases into which the crystal would decompose, in its place", "elemental Se", "solid SiSe₂ (structure by analogy)"], "adds_to_formation_energy_eV": 1.51}, "unpaired_electrons": {"+4": 0, "+2": 0, "0": 0, "-1": 1, "-2": 0}, "capture_of_a_carrier": {"charge_before": 2, "captures": "electron", "zero_phonon_line_eV": 1.87, "relaxation_energy_eV": 0.37, "mean_phonon_energy_meV": 23, "huang_rhys_factor": 15.9, "classical_barrier_to_nonradiative_capture_eV": 1.51, "emission_peak_if_radiative_eV": 1.5, "emission_width_at_300_K_eV": 0.34}}, "structure": {"cell": {"a": 14.038, "b": 8.527, "c": 6.521}, "sites": [["Ca", "4a", 0, 0, 0], ["Ca", "4c", 0.2275, 0.25, 0.4767], ["Si", "4c", 0.4074, 0.25, 0.9005], ["Se", "4c", 0.0586, 0.25, 0.7297], ["Se", "4c", 0.4085, 0.25, 0.2464], ["Se", "8d", 0.1702, 0.5399, 0.2606]], "relaxed_in": "r²SCAN+rVV10", "starting_structure": "a calculated one from the Materials Project"}, "ground_state": {"method": "r²SCAN+rVV10", "program": "our DFT code", "energy_above_hull_meV_per_atom": 8, "magnetic_order": "none"}, "notes_on_the_results": {"notes": ["Aligned by the mean electrostatic potential, HSE06's valence-band top lies 0.34 eV below r²SCAN+rVV10's, and its conduction-band bottom 0.28 eV above r²SCAN+rVV10's, whose gap is 2.84 eV with the supercell's settings. Unless it is said below, a deep level stays put while those edges move, so its depth changes by that edge's shift.", "The level (+4/+2) takes more than one electron at once (negative U), and there the charge +3 lies 0.28 eV higher. The level (+2/0) takes more than one electron at once (negative U), and there the charge +1 lies 0.21 eV higher.", "At a charge of +2, it has 3 Se at 2.51 to 2.53 Å and 1 Si at 2.92 Å. At a charge of +4, it has 4 Se at 2.28 to 2.33 Å, and one Ca atom has moved 1.1 Å away from it. At a charge of 0, it has 1 Si at 2.27 Å and 1 Se at 2.31 Å, and one Se atom has moved 0.9 Å away from it. At a charge of −1, with one unpaired electron and 48% of the atoms' spin on one Si, it has 1 Si at 2.31 Å, 1 Se at 2.33 Å and 2 Ca at 3.01 to 3.17 Å, and one Se atom has moved 1.2 Å away from it. At a charge of −2, it has 1 Si at 2.29 Å, 1 Se at 2.38 Å and 2 Ca at 2.90 to 3.01 Å, and one Se atom has moved 1.3 Å away from it.", "These energies put the crystal 8 meV per atom above its competing phases of other formulas, which is within the functional's error, so it is taken as level with them, which narrows the chemical potentials' range or fixes them.", "At a charge of +2 the defect can capture an electron from the conduction-band bottom, which frees 1.87 eV. The atoms then move, by 3.9 amu^½ Å in mass-weighted distance, and give 0.37 eV to phonons, so the emission peaks at 1.50 eV. Of that relaxation, 0.10 eV is the correction for the cell's size, mostly for the ions' polarisation beyond it. The motion and its forces are only those within the cell. By the forces that set off that motion, the phonons' mean energy is 23 meV, and so the Huang–Rhys factor is 16. That makes the band 0.22 eV wide at half its height in the cold, and 0.34 eV at 300 K. The two states' parabolas cross 1.5 eV up, which is the classical barrier to capture without light. Any error in HSE06's gap passes into these energies. This capture is at the level (+2/+1), 1.58 eV above the valence-band top and 1.87 eV below the conduction-band bottom. That isn't among the levels above, since the state at a charge of +1 misses being stable by 0.21 eV where it comes nearest. In that state, with one unpaired electron and 58% of the atoms' spin on two Si, it has 3 Se at 2.55 to 2.61 Å and 1 Si at 2.92 Å. Stiff modes rule the phonons' mean energy, so the Huang–Rhys factor is a lower bound. In our tests in GaN, this method's emission peaks were 0.15 to 0.9 eV too low.", "That near the valence-band top, and at so high a charge, (+4/+2) may not lie in the gap at all, given the error of the correction for the cell's size. That near the conduction-band bottom, and at so high a charge, (−1/−2) may not lie in the gap at all, given the error of the correction for the cell's size.", "With the Fermi level less than 0.16 eV above the valence-band top its energy is below zero, so it would form until it had pushed the Fermi level back.", "The size correction reaches 3.4 eV, so the energy at a charge of +4 and +3 is less sure. The level (+4/+2) lies inside r²SCAN's own valence band, and would leave the gap if it moved with that edge to HSE06's. The level (−1/−2) lies inside r²SCAN's own conduction band, and would leave the gap if it moved with that edge to HSE06's. Each charge's spin was chosen at a k-point that splits degenerate levels, and in PBEsol unless another came close there, so a higher one may be the true one. Only its likeliest places were calculated, so a lower one may have been missed. Only the nearest neighbours are listed, so longer bonds may be left out. HSE06 often makes so wide a gap too narrow, by a few tenths of an eV or, in the widest, by over 2 eV, so levels may lie further from one edge or both than is given, and one just inside the true gap may be missed. The edges' error also passes into the formation energies of charged states, and of those with a shallow or localised carrier.", "The remaining notes are on the crystal's structure and ground state.", "Learned potentials relaxed some other structures of this formula and put them higher, and DFT didn't calculate them, so one may still be lower."], "on_the_method": {"known_error": "This sort of defect wasn't checked systematically, but donors' levels deeper than 0.1 eV were 0.4 eV from measured ones on average, and anion vacancies' 0.6 eV; formation energies were 0.5 eV off for Schottky and Frenkel pairs, nearly all in halides, and a like calculation of neutral oxygen vacancies was 0.8 eV off."}}, "run_times": {"this_property": ["Our DFT code, r²SCAN single point (28 atoms, 12 k-points): 21 s on 4 vCPUs (AMD EPYC).", "Our DFT code, r²SCAN single point (28 atoms, 48 k-points): 18 s on 16 vCPUs (AMD EPYC).", "Our DFT code, r²SCAN single point with band energies, 3 runs (28 atoms, 12 k-points): from 12 s (bands at 12 k-points) to 42 s (bands at 80 k-points) on 16 vCPUs (AMD EPYC), summing to 78 s.", "Our DFT code, HSE06 single point with band energies (28 atoms, 18 k-points, bands at 3 k-points): 4.7 min on 32 vCPUs (AMD EPYC).", "Our DFT code, r²SCAN single point with band energies (28 atoms, 30 k-points, bands at 4 k-points): 15 s on 16 vCPUs (AMD EPYC).", "Our DFT code, r²SCAN DFPT Γ-point phonons, permittivity and Born charges with their ground state (28 atoms, 24 k-points, further k-points of its own for the field's response): 3.1 min on 16 vCPUs (AMD EPYC).", "pydefect, finite-size charge corrections, 29 runs: 2 to 3 s each on 4 vCPUs (AMD EPYC), summing to 84 s.", "Its runs, timed or not, include those on the perfect crystal, and any on an element, but not those behind its hull of competing phases."]}}